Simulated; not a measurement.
{"formula": "AgBiF5", "space_group": "C2/c", "property": "band gap", "method": {"name": "HSE06, without phonons or spin–orbit coupling, but for the values that name the coupling", "program": "dft", "known_error": "We have no test on such magnets, and in our tests on 44 magnetic insulators of 3d metals HSE06 missed the measured gap by 0.7 eV on average."}, "notes": ["Whether the gap is direct is judged in the zone of the magnetic cell, which is twice as large as the crystal's primitive cell and folds its bands.", "That is with the moments along c, and is only an estimate, since a magnet's band edges may be other states in the two methods.", "The remaining notes are on the crystal's structure and ground state.", "r²SCAN can choose the wrong magnetic order, or give one to a crystal that really has none."], "caution": "The crystal's structure or ground state is in some doubt; see the notes after the results.", "structure": {"cell": {"a": 9.279, "b": 7.639, "c": 7.565, "beta": 112.9}, "sites": [["Ag", "4a", 0, 0, 0], ["Bi", "4e", 0, 0.4504, 0.25], ["F", "4e", 0, 0.1242, 0.25], ["F", "8f", 0.0058, 0.3352, 0.9488], ["F", "8f", 0.2413, 0.0309, 0.6298]], "relaxed_in": "r²SCAN", "starting_structure": "a calculated one from the Alexandria database"}, "values": {"band_gap_eV": 2.17, "gap_type": "indirect", "least_direct_gap_eV": 2.23, "band_gap_with_spin_orbit_eV": 2.13, "sizes_of_the_largest_moments_within_atomic_spheres_μB": {"Ag": 0.6}}, "ground_state": {"method": "r²SCAN", "program": "dft", "energy_above_hull_meV_per_atom": 58, "band_gap_eV": 0.67, "band_gap_with_spin_orbit_eV": 0.63, "magnetic_order": "antiferromagnetic"}, "notes_on_the_results": {"notes": ["The gap with spin–orbit coupling is HSE06's, less the 0.04 eV that the coupling takes from the gap in r²SCAN on this structure.", "The coupling changes the ground state's gap, and its direct gaps on average, by so little that the bands are taken not to be inverted by it.", "The remaining notes are on the crystal's structure and ground state.", "The ground state's band edges weren't searched for again with spin–orbit coupling, so its gap with that may be too wide."]}, "run_times": {"this_property": ["HSE06 single point with band energies (28 atoms, 20 k-points, bands at 8 k-points, spin-polarised): 1.7 min on 16 vCPUs (AMD EPYC)."]}}